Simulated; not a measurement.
{"formula": "SrGa2As2", "space_group": "P2/m", "property": "point defect", "of": {"defect": "Se on As's site", "site": ["As", "2n", 0.2594, 0.5, 0.5343]}, "method": {"name": "DD-RSH-CAM supercell at one k-point, with the atoms held where r²SCAN left them after a search in PBEsol, and corrected for its size", "program": "VASP 6.6.1, with our DFT code for the band gap and the permittivities, and pydefect 0.10.1 for the correction", "known_error": "Seventeen donors' levels were 0.19 eV from measured ones on average, but the six deeper than 0.1 eV were 0.4 off and the worst 1.7."}, "notes": ["Only the nearest neighbours are listed, so longer bonds may be left out.", "A shallow level's depth isn't the hybrid's own, since the model takes its mass and permittivity from the study in r²SCAN."], "values": {"host_band_gap_eV": 0.88, "stable_charges": [1, 0], "transition_levels": [{"charges": "+1/0", "above_valence_band_eV": 0.88, "below_conduction_band_eV": 0.0, "kind": "shallow donor"}]}, "structure": {"cell": {"a": 9.621, "b": 4.056, "c": 12.559, "beta": 95.84}, "sites": [["Sr", "1a", 0, 0, 0], ["Sr", "1g", 0.5, 0, 0.5], ["Sr", "2n", 0.2011, 0.5, 0.2758], ["Ga", "2m", 0.1077, 0, 0.5633], ["Ga", "2m", 0.4, 0, 0.0533], ["Ga", "2n", 0.196, 0.5, 0.8238], ["Ga", "2n", 0.3932, 0.5, 0.7198], ["As", "2m", 0.0522, 0, 0.7576], ["As", "2m", 0.4504, 0, 0.2536], ["As", "2n", 0.244, 0.5, 0.0236], ["As", "2n", 0.2594, 0.5, 0.5343]], "relaxed_in": "r²SCAN", "starting_structure": "a calculated one from the Materials Project"}, "ground_state": {"method": "r²SCAN", "program": "our DFT code", "energy_above_hull_meV_per_atom": 0, "magnetic_order": "none"}, "notes_on_the_results": {"notes": ["Charges from +1 to −1 were calculated, in a supercell of 60 atoms whose images lie 9.6 Å apart. There, at one mean-value k-point, away from Γ, VASP relaxed 14 defect structures with PBEsol, and then, with r²SCAN, the best at each charge that the defect held. A relaxation stops, often at its first step in the second functional, once it is predicted to gain under 4 meV more in the first or 8 meV in the second, and that gain is counted. One that runs out of steps may have up to 50 meV left. The size correction (after Kumagai and Oba) uses a static permittivity of 16.7 to 18.6 by axis. Of three sites it is on the one that is lowest at a charge of +1, by 0.01 and 0.02 eV in PBEsol. Its other charges were started only there, and on another site its levels may differ. Of the four sites that As has, only three were calculated.", "VASP then ran DD-RSH-CAM on three of the defect's structures and on the perfect cell, with the atoms held. Those are the states that were stable in r²SCAN or might become so, and the hybrid hasn't tested any other charge. The valence-band top is the perfect cell's highest level, moved by r²SCAN's step from its k-point to the true top, and the gap of 0.9 eV is DD-RSH-CAM's by our DFT code. DD-RSH-CAM's share of exact exchange falls from 100% at short range to 9% at long range, which is the inverse of the crystal's electronic permittivity, and is half way between at 0.4 Å.", "As the Fermi level rises through the gap, the defect's charge goes from +1 to 0. (+1/0) is shallow: no deeper state of its electron was found, and a hydrogen-like model with a calculated band mass of 0.16 free-electron masses binds it by under 0.01 eV. No negative state was found to be stable in the gap (though the crossing (+1/−1) lies only 0.03 eV inside the conduction band).", "Counting from the valence-band top, the study from r²SCAN's energies, in HSE06's gap of 0.8 eV, has (+1/0) shallow, under 0.01 eV from the conduction-band bottom by a hydrogen-like model.", "At a charge of +1, it has 3 Ga at 2.66 to 2.69 Å and 2 Sr at 3.17 Å, where As had 3 Ga at 2.55 Å and 2 Sr at 3.14 Å.", "In DD-RSH-CAM some of the charge is in a band at a charge of 0, so that state is left out.", "These further numbers aren't settled. A state at a charge of 0 isn't counted, since some of the charge is in a band. If it is counted, then by DD-RSH-CAM's own states, at +1, 0 and −1, (+1/0) lies 0.05 eV inside the conduction band. The energy of so spread an electron depends on the cell. At its one k-point, the perfect crystal's lowest empty level lies 0.40 eV above the conduction-band bottom, and the electron gains up to 0.14 eV by exchange with itself.", "The remaining notes are on the crystal's structure and ground state.", "At its size, the gap in r²SCAN is typically 20 to 40% too narrow, by our tests, and can be under half the real one."]}, "run_times": {"this_property": ["Our DFT code, r²SCAN DFPT permittivity and Born charges with their ground state (20 atoms, 84 k-points, further k-points of its own for the field's response): 7.1 min on 16 vCPUs (AMD EPYC).", "Our DFT code, RPA@r²SCAN dielectric matrix at one q-point with its ground state (20 atoms, 2 k-points, 2,034 empty bands, 150 eV screening cutoff): 1.7 min on 16 vCPUs (AMD EPYC).", "Our DFT code, DD-RSH-CAM single point (20 atoms, 36 k-points): 25 min on 32 vCPUs (AMD EPYC).", "Our DFT code, DD-RSH-CAM's screened stand-in single point with band energies (20 atoms, 36 k-points, bands at 2 k-points): 71 min on 32 vCPUs (AMD EPYC).", "Our DFT code, r²SCAN single point (20 atoms, 24 k-points): 19 s on 4 vCPUs (Intel Xeon 6975P-C).", "Our DFT code, HSE06 single point with band energies (20 atoms, 36 k-points, bands at 2 k-points): 31 min on 32 vCPUs (AMD EPYC).", "Our DFT code, r²SCAN single point with band energies (20 atoms, 48 k-points, bands at 4 k-points): 12 s on 16 vCPUs (AMD EPYC).", "Our DFT code, r²SCAN DFPT Γ-point phonons, permittivity and Born charges with their ground state (20 atoms, 84 k-points, further k-points of its own for the field's response): 9.8 min on 16 vCPUs (AMD EPYC).", "pydefect, finite-size charge corrections, 15 runs: 2 to 3 s each on 4 vCPUs, summing to 33 s.", "Its runs, timed or not, include those on the perfect crystal, and the semilocal search for the defect's structures."]}}